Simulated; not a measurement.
{"formula": "C20H13I", "space_group": "R-3", "property": "electric field gradients and quadrupole couplings", "method": {"name": "r²SCAN+rVV10", "program": "dft", "known_error": "In our tests on 74 crystals, 83 quadrupole couplings of various elements lay typically 10% from the measured ones, and within 25% four times in five, though small ones can be far off."}, "notes": ["The gradients are for atoms at rest. Vzz is the tensor's principal value of largest size. A coupling is the size of eQVzz/h, for the isotope's tabulated quadrupole moment Q (Stone, IAEA, INDC(NDS)-0833, 2021). A site's number counts its element's sites in the structure's order.", "Spin–orbit coupling is left out, which can move the gradients at and beside I. In our tests it moved some heavy elements' by next to nothing, and Bi's in Bi₂Se₃ by over half.", "Our tests had no ²H. Where water or a CH₃, NH₃ or NH₄ group turns, a measured coupling is an average, and can be far smaller.", "The remaining notes are on the crystal's structure and ground state.", "In a crystal of molecules, the gap in r²SCAN+rVV10 was typically 35 to 45% narrower than by G₀W₀ in our tests."], "caution": "Some of these results are doubtful; see the notes after them.", "values": {"sites": {"C1": {"Vzz_1e21_V_per_m2": -0.42, "asymmetry": 0.0}, "C2": {"Vzz_1e21_V_per_m2": 2.94, "asymmetry": 0.0}, "C3": {"Vzz_1e21_V_per_m2": 2.28, "asymmetry": 0.59}, "C4": {"Vzz_1e21_V_per_m2": -2.04, "asymmetry": 0.89}, "C5": {"Vzz_1e21_V_per_m2": 2.47, "asymmetry": 0.25}, "C6": {"Vzz_1e21_V_per_m2": 2.82, "asymmetry": 0.12}, "C7": {"Vzz_1e21_V_per_m2": 2.98, "asymmetry": 0.08}, "C8": {"Vzz_1e21_V_per_m2": 2.67, "asymmetry": 0.17}, "H1": {"Vzz_1e21_V_per_m2": 2.8, "asymmetry": 0.0, "isotope": "2H", "quadrupole_coupling_size_MHz": 0.193, "highest_NQR_line_MHz": 0.145}, "H2": {"Vzz_1e21_V_per_m2": 2.88, "asymmetry": 0.07, "isotope": "2H", "quadrupole_coupling_size_MHz": 0.199, "highest_NQR_line_MHz": 0.153}, "H3": {"Vzz_1e21_V_per_m2": 2.86, "asymmetry": 0.07, "isotope": "2H", "quadrupole_coupling_size_MHz": 0.198, "highest_NQR_line_MHz": 0.151}, "H4": {"Vzz_1e21_V_per_m2": 2.87, "asymmetry": 0.07, "isotope": "2H", "quadrupole_coupling_size_MHz": 0.198, "highest_NQR_line_MHz": 0.152}, "H5": {"Vzz_1e21_V_per_m2": 2.9, "asymmetry": 0.06, "isotope": "2H", "quadrupole_coupling_size_MHz": 0.2, "highest_NQR_line_MHz": 0.153}, "I": {"Vzz_1e21_V_per_m2": 111, "asymmetry": 0.0, "Vzz_axis": "along c (towards a neighbouring C)", "isotope": "127I", "quadrupole_coupling_size_MHz": 1843, "highest_NQR_line_MHz": 553}}}, "structure": {"cell": {"a": 11.664, "c": 17.554}, "sites": [["C", "6c", 0, 0, 0.1291], ["C", "6c", 0, 0, 0.2761], ["C", "18f", 0.0017, 0.1205, 0.1628], ["C", "18f", 0.0031, 0.1226, 0.2426], ["C", "18f", 0.0029, 0.2228, 0.1221], ["C", "18f", 0.0012, 0.3455, 0.9067], ["C", "18f", 0.0077, 0.3294, 0.1609], ["C", "18f", 0.0083, 0.2286, 0.2812], ["H", "6c", 0, 0, 0.067], ["H", "18f", 0.0002, 0.2193, 0.0602], ["H", "18f", 0.0088, 0.4102, 0.1299], ["H", "18f", 0.0113, 0.2313, 0.3429], ["H", "18f", 0.0162, 0.4159, 0.27], ["I", "6c", 0, 0, 0.3992]], "relaxed_in": "r²SCAN+rVV10", "starting_structure": "a measured one from the Crystallography Open Database"}, "ground_state": {"method": "r²SCAN+rVV10", "program": "dft", "energy_above_hull_meV_per_atom": 177, "magnetic_order": "none"}, "notes_on_the_results": {"notes": ["By Löwdin's projections, I's p orbital along the axis of Vzz holds 1.13 electrons, and the two across it 1.95 each on average. These counts move charge from anions to cations, so they compare only between sites with like neighbours, and to about 0.03 electron. In our tests such counts followed large changes of a gradient, but not always those of about 10%.", "Where the asymmetry is near 1, Vzz's sign and axis say little."]}, "run_times": {"this_property": ["r²SCAN+rVV10 single point with electric field gradients (68 atoms, 81 k-points): 19 s on 16 vCPUs (Intel Xeon).", "r²SCAN+rVV10 single point (68 atoms, 81 k-points): 15 s on 16 vCPUs (AMD EPYC).", "Together these used 9.1 vCPU-minutes."]}}